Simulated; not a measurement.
{"formula": "RbF", "space_group": "Pm-3m", "property": "lattice thermal conductivity", "of": {"temperature_K": 600}, "method": {"name": "the phonons' Boltzmann equation with three-phonon, four-phonon and isotope scattering, and wave-like tunnelling between branches, on forces from r²SCAN", "program": "The DFT code, phono3py 4.13 and FourPhonon 1.3, with our own scripts for the force constants", "known_error": "In our tests near 300 K, some in PBEsol, crystals that were too anharmonic for this method or had imaginary modes came out at 0.3 to 4 times the measured value."}, "notes": ["Wavevectors q are in the reciprocal axes of the conventional cell.", "The remaining notes are on the crystal's structure and ground state.", "A real form can lie above another if it is made at high pressure or temperature. DFT can also misrank two forms, as r²SCAN puts rutile above anatase, and hcp Co above bcc.", "The gap of a halide in r²SCAN is typically 25 to 35% too narrow, by our tests."], "caution": "Some of these results are doubtful; see the notes after them.", "values": {"conductivity_W_per_m_K": null}, "structure": {"cell": {"a": 3.376}, "sites": [["Rb", "1a", 0, 0, 0], ["F", "1b", 0.5, 0.5, 0.5]], "relaxed_in": "r²SCAN", "starting_structure": "a calculated one from the Materials Project"}, "ground_state": {"method": "r²SCAN", "program": "dft", "energy_above_hull_meV_per_atom": 52, "magnetic_order": "none"}, "notes_on_the_results": {"notes": ["The conductivity isn't settled, since in displacements as large as thermal motion's at 600 K the cubic forces are 31.7% of the harmonic ones, and we trust force constants of the lattice at rest only up to 30%. The fitted force constants give no imaginary phonon.", "Its phonons' widths are on average 31.7% of their frequencies, counting none as over 100%, where we trust this perturbation theory only up to 8%. Without four-phonon scattering, whose calculated rates are unsure once they are so high, the mean width would be 17.0%. The solution itself came to 0.98 W/(m K), as a mean over directions. That and the figures below may be far off, and count as no values. In our tests, crystals that were too anharmonic mostly came out at 0.4 to 0.9 times their measured conductivities, but CuI at 4 times. The force constants were fitted to the forces in 72 randomly displaced supercells, with Born charges found by perturbation theory with r²SCAN.", "The heat capacity is 2.13 MJ/(m³ K). In displacements as large as classical thermal motion's, the cubic forces are 32% of the harmonic ones. The strongest bonds set that figure, which says little of a loosely held atom. Over all the modes, most of which carry little heat, the phonons' widths are on average 31.7% of their frequencies, and would be 17.0% without four-phonon scattering. Four-phonon collisions make 47% of the scattering of those that carry the heat.", "Half of the heat is carried by phonons below 62 cm⁻¹, and nine tenths below 124, in a spectrum that reaches 270. Half is carried by free paths of over 1.2 nm, in modes that hold 5.9% of the heat capacity. Half is carried by phonons that are faster than 2.7 km/s, and half by those that live longer than 0.45 ps. These medians follow whichever modes still carry the heat, so more scattering can raise them.", "By frequency, in steps of 20 cm⁻¹ from zero, the shares of the heat are 3, 20, 24, 22, 13, 8, 4, 2 and 1%, with 4% above 180. By branch, counted from the lowest at each wavevector, they are 28, 36, 26, 3, 2 and 4%.", "These are the 8 modes with the largest shares of the heat on this mesh of 9,261 wavevectors, each with its number of equivalent wavevectors, its frequency, speed and lifetime, and their joint share: branch 3 at q = (1/21, 0, 0), ×6, 21 cm⁻¹, 4.5 km/s, 11 ps, 3.4%; branch 3 at q = (2/21, 1/21, 0), ×24, 43 cm⁻¹, 4.2 km/s, 2.6 ps, 2.0%; branch 2 at q = (1/21, 1/21, 0), ×12, 20 cm⁻¹, 3.0 km/s, 7.6 ps, 1.9%; branch 3 at q = (1/21, 1/21, 0), ×12, 24 cm⁻¹, 3.6 km/s, 4.5 ps, 1.6%; branch 2 at q = (2/21, 1/21, 0), ×24, 24 cm⁻¹, 3.6 km/s, 2.8 ps, 1.5%; branch 2 at q = (1/7, 2/21, 1/21), ×48, 44 cm⁻¹, 3.4 km/s, 1.5 ps, 1.4%; branch 3 at q = (2/21, 1/21, 1/21), ×24, 43 cm⁻¹, 4.1 km/s, 1.7 ps, 1.2%; branch 2 at q = (2/21, 2/21, 1/21), ×24, 39 cm⁻¹, 2.8 km/s, 3.5 ps, 1.1%. The modes nearest Γ also stand for the longer waves that the mesh misses, so their shares, and those of the lowest frequencies, depend on the mesh. The four-phonon rates are sampled at random, so the lifetime and share of a mode that is scattered mostly that way can be far off.", "It would be 80% higher without four-phonon scattering, the same with one isotope of each element, and the same by relaxation times. Tunnelling between modes gives 20% of it, or 0.20 W/(m K), which is left out of the shares of the heat above. Our own correction for the longest sound waves, which phono3py's mesh samples poorly, gives 3% of the conductivity. In grains of 100 nm, whose walls scatter every phonon, it is 0.95 W/(m K), or 97% as much. That includes 0.20 W/(m K) of tunnelling, which was calculated again with the walls' scattering added to the modes' widths. Of the heat in those grains, tunnelling aside, half is carried below 62 cm⁻¹ and nine tenths below 125, and the lowest three branches carry 90%. Tunnelling isn't calculated again for the mean values without four-phonon scattering and with one isotope of each element, but is held at 0.20 W/(m K).", "By the fitted force constants, the lowest optical mode at Γ is 131 cm⁻¹, with 82% of its kinetic energy on F and 18% on Rb; and the lowest mode of the waves that double the cell, at M, is 25 cm⁻¹, with 100% of its kinetic energy on Rb. Under 40 cm⁻¹ the fit can be off by tens of cm⁻¹, and can hide a weak instability. A mode can be low because its atoms are heavy, so these shares needn't show which atom is held most loosely.", "At 600 K its phonons are strongly damped. Heat then also shifts their frequencies, which is left out, and can change the value by a third or more.", "A separate calculation of its harmonic spectrum, by frozen waves, found no imaginary mode at its own wavevectors.", "The remaining notes are on the crystal's structure and ground state.", "The crystal lies 52 meV per atom above another structure of this formula, a measured one (COD 9008708) in space group Fm-3m."]}, "run_times": {"this_property": ["Drawing of randomly displaced supercells: 1 s on 4 vCPUs (AMD EPYC).", "r²SCAN single point, 74 runs: from 6 s (20 atoms, 8 k-points) to 21 s (30 atoms, 10 k-points) on 4 vCPUs (Intel Xeon), summing to 14 min.", "r²SCAN single point, 2 runs (30 atoms, 18 k-points): 8 to 12 s each on 16 vCPUs (Intel Xeon).", "r²SCAN DFPT permittivity and Born charges with their ground state (2 atoms, 256 k-points, further k-points of its own for the field's response): 7 s on 4 vCPUs (Intel Xeon).", "phono3py and FourPhonon, phonon Boltzmann transport with three-phonon scattering and randomly sampled four-phonon processes, after a fit of force constants to given forces (2 atoms, 9,261 three-phonon q-points): 2.5 min on 16 vCPUs (Intel Xeon).", "Together these used 1.7 vCPU-hours."]}}